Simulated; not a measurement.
{"material": "amorphous Ta₀.₆Si₀.₄O₂.₃ on Si₃Ge", "family": "amorphous insulators on silicon, germanium and other cubic channels", "design": {"channel": "Si3Ge", "host": "Ta", "guest": "Si", "share": 0.4, "nitrogen": 0}, "what": "one periodic stack of amorphous Ta₀.₆Si₀.₄O₂.₃ and Si₃Ge(001), with two interfaces", "formula": "Ta22Ge24O101Si79", "method": "A stack is periodic, with two abrupt interfaces on Si₃Ge(001), and has no native oxide, interlayer, hydrogen or fixed charge. The insulator has just enough extra anions to take the electrons of the faces' cut bonds. The channel is an unstrained, ordered cell of eight atoms, and not a random alloy. The insulator was melted and quenched between the faces by the learned potential PET-MAD, with every mass set to 25 u, under restraints that keep the channel whole, its back bonds free of anions, the anions apart and the film unpolarised. Then r²SCAN relaxed it for up to about eight steps at one k-point, with the channel's inner planes held, and lined up the two sides by the potentials at their atoms. The insulator's edges are medians over 6 cells of the glass alone, which PET-MAD quenched and r²SCAN relaxed. They are from PBE0 with 1/ε∞ of exact exchange, in one snapshot of PET-MAD's zero-point and 300 K vibrations. The channel's edges are HSE06's at r²SCAN's lattice, with the valence edge raised as spin–orbit coupling raises r²SCAN's. The code is our DFT code, but for the channel's lattice and spin–orbit shift and the glass's ε∞, which are VASP's.", "check_against_measurements": {"summary": "This method failed its check, against internal photoemission from one group on 12 channels and photoemission from seven groups on silicon. Between channels, a change in the insulator's conduction edge over the channel's valence edge was 0.68 eV off (root mean square), where 0.5 was allowed and predicting no change gives 0.70. A change of insulator was 0.69 eV off for electrons, against 0.64, and 0.87 for holes, against 0.92. Without silica, both were about twice as far off as predicting no change. Against internal photoemission, the conduction edges of insulators other than silica lay 0.5 eV too low on silicon, on average, and 0.5 eV too high on germanium. Barriers for holes were 0.7 eV too high on average, and Al₂O₃'s and HfO₂'s on silicon 0.9 to 2.3 eV too high. Nine of the alloy channels weren't compared, SiGe among them. The channel's gap, which the barrier for electrons subtracts, is unchecked, as are the density, the permittivity and the bonds.", "properties": {}}, "caveats": ["The potential feels no long-range field, and it sets where the ions near the interface end up, and so the interface's dipole. Melting eight pairs again in r²SCAN moved their mean barriers by up to 0.7 eV, and the standard errors leave that out.", "A stack has a gap if r²SCAN gives it over 0.3 eV at its one k-point. The others are averaged in, and the mean is unsound if they are the majority.", "By our own rule, a cell is partly crystallised if its cations' strongest Bragg peak is over half a perfect crystal's. Glassy ones have 0.15 to 0.4 of it, and some lie between.", "The hybrid's gaps of these glasses can miss those of real films by about 2 eV either way. Silica's is 9.9 eV against a measured 8.9 (Afanas'ev and Stesmans, 2000)."], "against_photoemission": "This very pair wasn't compared. In the check's Ta₂O₅ on Si, the barrier for holes is 0.53 eV above one group's measured value. This design may miss by another amount.", "this_stack": {"electron_barrier_ev": 0.912, "hole_barrier_ev": 4.554, "r2scan_gap_at_one_k_point_ev": 0.616}, "mean_of_all_stacks": {"electron_barrier_ev": 1.189, "hole_barrier_ev": 4.275, "percent_with_a_gap": 100.0}, "partly_crystallised": false, "strongest_bragg_peak_of_the_cations": 0.254, "mean_atom_of_the_channel_faces": {"bonds_to_insulator_anions": 2.062, "bonds_to_insulator_cations": 0.0, "bonds_along_the_face": 0.0, "share_with_under_four_bonds": 0.062}, "largest_force_left_ev_angstrom": 0.106, "quench_ps": 13.8, "structure_from_learned_potential": {"lattice_angstrom": [[10.99, 0.0, 0.0], [0.0, 10.99, 0.0], [0.0, 0.0, 32.189]], "sites_fractional": [["Si", 0.024, 0.0413, 0.4289], ["Si", 0.2462, 0.2319, 0.4395], ["Si", 0.9875, 0.5165, 0.444], ["Si", 0.2696, 0.7738, 0.4261], ["Si", 0.4729, 0.9818, 0.4232], ["Si", 0.7456, 0.2081, 0.4252], ["Si", 0.5237, 0.5382, 0.4273], ["Si", 0.7236, 0.7446, 0.4242], ["Ge", 0.1164, 0.3778, 0.3931], ["Si", 0.374, 0.1408, 0.3861], ["Ge", 0.1167, 0.8791, 0.3878], ["Si", 0.3751, 0.6282, 0.384], ["Ge", 0.6244, 0.3696, 0.3907], ["Si", 0.8839, 0.1242, 0.3802], ["Ge", 0.6151, 0.8759, 0.3802], ["Si", 0.8762, 0.6296, 0.3902], ["Si", 0.0042, 0.258, 0.3419], ["Ge", 0.2504, 0.004, 0.343], ["Si", 0.997, 0.75, 0.3439], ["Ge", 0.2443, 0.4972, 0.3444], ["Si", 0.5014, 0.2544, 0.3426], ["Ge", 0.7517, 0.999, 0.3403], ["Si", 0.4952, 0.7469, 0.3392], ["Ge", 0.7534, 0.499, 0.345], ["Si", 0.1236, 0.1264, 0.2987], ["Si", 0.3764, 0.3736, 0.2987], ["Si", 0.1236, 0.6264, 0.2987], ["Si", 0.3764, 0.8736, 0.2987], ["Si", 0.6236, 0.1264, 0.2987], ["Si", 0.8764, 0.3736, 0.2987], ["Si", 0.6236, 0.6264, 0.2987], ["Si", 0.8764, 0.8736, 0.2987], ["Si", 0.9986, 0.0014, 0.257], ["Si", 0.2514, 0.2486, 0.257], ["Si", 0.9986, 0.5014, 0.257], ["Si", 0.2514, 0.7486, 0.257], ["Si", 0.4986, 0.0014, 0.257], ["Si", 0.7514, 0.2486, 0.257], ["Si", 0.4986, 0.5014, 0.257], ["Si", 0.7514, 0.7486, 0.257], ["Ge", 0.1236, 0.3736, 0.2143], ["Si", 0.3764, 0.1264, 0.2143], ["Ge", 0.1236, 0.8736, 0.2143], ["Si", 0.3764, 0.6264, 0.2143], ["Ge", 0.6236, 0.3736, 0.2143], ["Si", 0.8764, 0.1264, 0.2143], ["Ge", 0.6236, 0.8736, 0.2143], ["Si", 0.8764, 0.6264, 0.2143], ["Si", 0.9986, 0.2486, 0.1707], ["Ge", 0.2514, 0.0014, 0.1707], ["Si", 0.9986, 0.7486, 0.1707], ["Ge", 0.2514, 0.5014, 0.1707], ["Si", 0.4986, 0.2486, 0.1707], ["Ge", 0.7514, 0.0014, 0.1707], ["Si", 0.4986, 0.7486, 0.1707], ["Ge", 0.7514, 0.5014, 0.1707], ["Si", 0.1236, 0.1264, 0.128], ["Si", 0.3764, 0.3736, 0.128], ["Si", 0.1236, 0.6264, 0.128], ["Si", 0.3764, 0.8736, 0.128], ["Si", 0.6236, 0.1264, 0.128], ["Si", 0.8764, 0.3736, 0.128], ["Si", 0.6236, 0.6264, 0.128], ["Si", 0.8764, 0.8736, 0.128], ["Si", 0.0036, 0.9953, 0.0859], ["Si", 0.2496, 0.2511, 0.0865], ["Si", 0.9956, 0.5032, 0.0872], ["Si", 0.2587, 0.7432, 0.0836], ["Si", 0.4915, 0.0072, 0.0855], ["Si", 0.7508, 0.2547, 0.0884], ["Si", 0.5003, 0.4975, 0.0842], ["Si", 0.749, 0.7545, 0.0864], ["Ge", 0.1117, 0.3673, 0.0458], ["Si", 0.3727, 0.1368, 0.0404], ["Ge", 0.1302, 0.8673, 0.0413], ["Si", 0.3819, 0.6156, 0.0374], ["Ge", 0.6439, 0.385, 0.0428], ["Si", 0.8763, 0.1305, 0.0495], ["Ge", 0.6089, 0.871, 0.045], ["Si", 0.8822, 0.6359, 0.0457], ["Si", 0.0129, 0.2201, 0.0036], ["Ge", 0.2352, 0.0183, 0.9989], ["Si", 0.0282, 0.7204, 0.001], ["Ge", 0.223, 0.4944, 0.9978], ["Si", 0.5696, 0.2627, 0.9882], ["Ge", 0.7266, 0.0278, 0.0115], ["Si", 0.5322, 0.7203, 0.9974], ["Ge", 0.7653, 0.5173, 0.9976], ["O", 0.5137, 0.1799, 0.7325], ["O", 0.3229, 0.1605, 0.793], ["O", 0.6339, 0.5701, 0.8086], ["O", 0.4253, 0.377, 0.5352], ["O", 0.089, 0.2453, 0.784], ["O", 0.7376, 0.8387, 0.7708], ["Ta", 0.7735, 0.3615, 0.6356], ["Si", 0.9916, 0.1528, 0.6648], ["O", 0.0671, 0.6082, 0.5667], ["Ta", 0.5007, 0.5365, 0.6608], ["O", 0.2818, 0.567, 0.7428], ["O", 0.0171, 0.038, 0.8256], ["O", 0.1882, 0.4426, 0.6079], ["O", 0.2364, 0.2443, 0.5506], ["O", 0.0466, 0.6408, 0.8812], ["O", 0.4522, 0.9415, 0.8949], ["O", 0.8296, 0.9485, 0.9792], ["O", 0.3164, 0.1499, 0.4772], ["O", 0.2812, 0.0122, 0.9461], ["O", 0.1495, 0.5795, 0.6725], ["Ta", 0.6082, 0.761, 0.5831], ["O", 0.7804, 0.9837, 0.8392], ["O", 0.2518, 0.0277, 0.8617], ["Si", 0.037, 0.3131, 0.743], ["O", 0.902, 0.4599, 0.4816], ["O", 0.263, 0.9946, 0.6276], ["Ta", 0.1695, 0.128, 0.8204], ["O", 0.1291, 0.1799, 0.6503], ["O", 0.6513, 0.4642, 0.6672], ["O", 0.7578, 0.8376, 0.4631], ["O", 0.3532, 0.4519, 0.6773], ["O", 0.6283, 0.6384, 0.4403], ["O", 0.8726, 0.6124, 0.8214], ["O", 0.8228, 0.7079, 0.901], ["O", 0.8813, 0.2814, 0.5434], ["O", 0.8181, 0.8315, 0.6949], ["Ta", 0.8203, 0.1336, 0.5747], ["O", 0.3068, 0.105, 0.7002], ["O", 0.5668, 0.346, 0.9463], ["Ta", 0.5019, 0.6121, 0.841], ["Si", 0.8475, 0.7852, 0.7423], ["O", 0.0671, 0.6099, 0.4727], ["Si", 0.6168, 0.397, 0.902], ["O", 0.9367, 0.9746, 0.8985], ["O", 0.9747, 0.9989, 0.4752], ["O", 0.4097, 0.8947, 0.7336], ["Ta", 0.3147, 0.3512, 0.5897], ["O", 0.387, 0.0561, 0.5482], ["Si", 0.2306, 0.4928, 0.7034], ["O", 0.6446, 0.8595, 0.5373], ["O", 0.5145, 0.6608, 0.6228], ["Ta", 0.3882, 0.0602, 0.7506], ["O", 0.1449, 0.2341, 0.8715], ["Ta", 0.0882, 0.3267, 0.9162], ["O", 0.2552, 0.7512, 0.4757], ["Ta", 0.1522, 0.6821, 0.5182], ["O", 0.513, 0.478, 0.8789], ["Ta", 0.6932, 0.9958, 0.7884], ["O", 0.3457, 0.2234, 0.6275], ["Ta", 0.3673, 0.7243, 0.7425], ["O", 0.4323, 0.2261, 0.004], ["O", 0.9777, 0.8424, 0.757], ["O", 0.4713, 0.4345, 0.6053], ["Ta", 0.1869, 0.7064, 0.8615], ["O", 0.9551, 0.034, 0.5556], ["O", 0.2054, 0.4121, 0.9464], ["O", 0.5277, 0.0081, 0.7903], ["O", 0.9758, 0.2754, 0.9576], ["O", 0.8684, 0.1893, 0.8647], ["Si", 0.3478, 0.4463, 0.4965], ["O", 0.482, 0.6514, 0.7052], ["Ta", 0.6734, 0.2312, 0.7366], ["Si", 0.5439, 0.8392, 0.9121], ["O", 0.715, 0.4777, 0.5924], ["O", 0.1736, 0.0181, 0.5286], ["O", 0.6809, 0.0858, 0.4444], ["Ta", 0.8746, 0.5632, 0.8762], ["O", 0.7437, 0.0676, 0.738], ["O", 0.6792, 0.3954, 0.7549], ["Ta", 0.8488, 0.8611, 0.9298], ["O", 0.7398, 0.4803, 0.9043], ["O", 0.9868, 0.4314, 0.891], ["O", 0.4611, 0.5064, 0.4721], ["O", 0.265, 0.5393, 0.5226], ["Si", 0.8281, 0.3475, 0.5025], ["O", 0.8238, 0.2522, 0.4649], ["Si", 0.1223, 0.8582, 0.7684], ["O", 0.6771, 0.8916, 0.9207], ["O", 0.2652, 0.7846, 0.5606], ["O", 0.7362, 0.263, 0.6845], ["O", 0.6467, 0.1387, 0.9804], ["O", 0.9763, 0.2135, 0.7108], ["O", 0.9215, 0.4692, 0.6356], ["O", 0.7189, 0.0875, 0.5301], ["O", 0.6461, 0.6341, 0.987], ["Si", 0.9036, 0.0482, 0.8562], ["O", 0.5102, 0.9624, 0.4738], ["Si", 0.2634, 0.125, 0.6531], ["O", 0.3156, 0.5997, 0.8536], ["O", 0.4835, 0.7813, 0.9541], ["O", 0.8302, 0.6389, 0.7423], ["Si", 0.2758, 0.1252, 0.5237], ["O", 0.9749, 0.7777, 0.9585], ["O", 0.1222, 0.6164, 0.9854], ["O", 0.1172, 0.1523, 0.4407], ["Ta", 0.0512, 0.5735, 0.6232], ["O", 0.1477, 0.3794, 0.7182], ["O", 0.189, 0.9915, 0.7733], ["Ta", 0.8754, 0.8705, 0.6425], ["O", 0.6976, 0.2496, 0.5992], ["O", 0.1167, 0.1255, 0.9889], ["O", 0.7495, 0.7669, 0.6131], ["Si", 0.3063, 0.9569, 0.901], ["Si", 0.0346, 0.9673, 0.5202], ["O", 0.6468, 0.2784, 0.8734], ["O", 0.7145, 0.1922, 0.7999], ["O", 0.4297, 0.711, 0.7952], ["Ta", 0.7966, 0.505, 0.779], ["Ta", 0.336, 0.9231, 0.5808], ["O", 0.9299, 0.4101, 0.7559], ["O", 0.9727, 0.0053, 0.6633], ["O", 0.1432, 0.7875, 0.8133], ["O", 0.6875, 0.3925, 0.513], ["O", 0.554, 0.735, 0.8757], ["O", 0.2443, 0.8194, 0.8998], ["O", 0.487, 0.8793, 0.6003], ["O", 0.2022, 0.7843, 0.7353], ["O", 0.5773, 0.6244, 0.5445], ["O", 0.2687, 0.3639, 0.4655], ["Ta", 0.5894, 0.4607, 0.5549], ["O", 0.8122, 0.3991, 0.8304], ["O", 0.9882, 0.7404, 0.6329], ["O", 0.3601, 0.8886, 0.4224], ["Ta", 0.6723, 0.9671, 0.49], ["Si", 0.7599, 0.2656, 0.8419], ["O", 0.9055, 0.2208, 0.6299], ["O", 0.0439, 0.8219, 0.5243], ["O", 0.7906, 0.9985, 0.6122]]}, "structure_after_r2scan": {"lattice_angstrom": [[10.99, 0.0, 0.0], [0.0, 10.99, 0.0], [0.0, 0.0, 32.189]], "sites_fractional": [["Si", 0.025, 0.0348, 0.4265], ["Si", 0.2442, 0.2307, 0.4341], ["Si", 0.9913, 0.509, 0.4401], ["Si", 0.2729, 0.7693, 0.4242], ["Si", 0.4737, 0.9775, 0.4208], ["Si", 0.7488, 0.206, 0.4234], ["Si", 0.5278, 0.5321, 0.4268], ["Si", 0.7251, 0.739, 0.4221], ["Ge", 0.1174, 0.3718, 0.3922], ["Si", 0.3772, 0.138, 0.385], ["Ge", 0.1168, 0.8725, 0.3871], ["Si", 0.3774, 0.6222, 0.3842], ["Ge", 0.6262, 0.3656, 0.3906], ["Si", 0.8852, 0.121, 0.379], ["Ge", 0.6167, 0.8714, 0.3791], ["Si", 0.8788, 0.6266, 0.3897], ["Si", 0.0034, 0.2566, 0.3409], ["Ge", 0.2506, 0.0023, 0.3426], ["Si", 0.9961, 0.7478, 0.3427], ["Ge", 0.2436, 0.4957, 0.3437], ["Si", 0.5018, 0.2534, 0.3418], ["Ge", 0.7512, 0.9982, 0.3393], ["Si", 0.4936, 0.7441, 0.3387], ["Ge", 0.7532, 0.4983, 0.3445], ["Si", 0.1236, 0.1264, 0.2987], ["Si", 0.3764, 0.3736, 0.2987], ["Si", 0.1236, 0.6264, 0.2987], ["Si", 0.3764, 0.8736, 0.2987], ["Si", 0.6236, 0.1264, 0.2987], ["Si", 0.8764, 0.3736, 0.2987], ["Si", 0.6236, 0.6264, 0.2987], ["Si", 0.8764, 0.8736, 0.2987], ["Si", 0.9986, 0.0014, 0.257], ["Si", 0.2514, 0.2486, 0.257], ["Si", 0.9986, 0.5014, 0.257], ["Si", 0.2514, 0.7486, 0.257], ["Si", 0.4986, 0.0014, 0.257], ["Si", 0.7514, 0.2486, 0.257], ["Si", 0.4986, 0.5014, 0.257], ["Si", 0.7514, 0.7486, 0.257], ["Ge", 0.1236, 0.3736, 0.2143], ["Si", 0.3764, 0.1264, 0.2143], ["Ge", 0.1236, 0.8736, 0.2143], ["Si", 0.3764, 0.6264, 0.2143], ["Ge", 0.6236, 0.3736, 0.2143], ["Si", 0.8764, 0.1264, 0.2143], ["Ge", 0.6236, 0.8736, 0.2143], ["Si", 0.8764, 0.6264, 0.2143], ["Si", 0.9986, 0.2486, 0.1707], ["Ge", 0.2514, 0.0014, 0.1707], ["Si", 0.9986, 0.7486, 0.1707], ["Ge", 0.2514, 0.5014, 0.1707], ["Si", 0.4986, 0.2486, 0.1707], ["Ge", 0.7514, 0.0014, 0.1707], ["Si", 0.4986, 0.7486, 0.1707], ["Ge", 0.7514, 0.5014, 0.1707], ["Si", 0.1236, 0.1264, 0.128], ["Si", 0.3764, 0.3736, 0.128], ["Si", 0.1236, 0.6264, 0.128], ["Si", 0.3764, 0.8736, 0.128], ["Si", 0.6236, 0.1264, 0.128], ["Si", 0.8764, 0.3736, 0.128], ["Si", 0.6236, 0.6264, 0.128], ["Si", 0.8764, 0.8736, 0.128], ["Si", 0.0035, 0.9947, 0.0864], ["Si", 0.2506, 0.2492, 0.0864], ["Si", 0.9958, 0.5022, 0.0877], ["Si", 0.2566, 0.7441, 0.0835], ["Si", 0.4951, 0.0041, 0.0845], ["Si", 0.7499, 0.2555, 0.0877], ["Si", 0.5019, 0.4948, 0.0839], ["Si", 0.7503, 0.7531, 0.0862], ["Ge", 0.1109, 0.365, 0.0457], ["Si", 0.3714, 0.1319, 0.0405], ["Ge", 0.1248, 0.8656, 0.0408], ["Si", 0.3808, 0.6147, 0.0378], ["Ge", 0.6444, 0.3855, 0.0412], ["Si", 0.8757, 0.1276, 0.0496], ["Ge", 0.6124, 0.8682, 0.0423], ["Si", 0.8731, 0.6243, 0.0463], ["Si", 0.0136, 0.2151, 0.0043], ["Ge", 0.2339, 0.0149, 0.9993], ["Si", 0.0177, 0.7144, 0.004], ["Ge", 0.2168, 0.4969, 0.9983], ["Si", 0.5619, 0.2613, 0.9885], ["Ge", 0.7272, 0.0297, 0.0096], ["Si", 0.5315, 0.7129, 0.9967], ["Ge", 0.769, 0.5117, 0.9925], ["O", 0.4972, 0.1692, 0.7318], ["O", 0.3131, 0.1489, 0.7932], ["O", 0.6239, 0.5511, 0.8068], ["O", 0.4229, 0.3612, 0.5319], ["O", 0.0825, 0.2345, 0.7821], ["O", 0.7234, 0.8243, 0.765], ["Ta", 0.76, 0.3471, 0.6323], ["Si", 0.9836, 0.1404, 0.6635], ["O", 0.0636, 0.5979, 0.5626], ["Ta", 0.4886, 0.5276, 0.6556], ["O", 0.2682, 0.5535, 0.7385], ["O", 0.0104, 0.0278, 0.8223], ["O", 0.175, 0.4281, 0.6036], ["O", 0.232, 0.2335, 0.5473], ["O", 0.0379, 0.6255, 0.8795], ["O", 0.4407, 0.9205, 0.892], ["O", 0.8221, 0.9728, 0.9695], ["O", 0.3161, 0.1486, 0.4735], ["O", 0.2797, 0.0, 0.9461], ["O", 0.1345, 0.5646, 0.6683], ["Ta", 0.6024, 0.7572, 0.5796], ["O", 0.7748, 0.9594, 0.8328], ["O", 0.241, 0.0173, 0.8619], ["Si", 0.0284, 0.3005, 0.7412], ["O", 0.9099, 0.4534, 0.4794], ["O", 0.2572, 0.9858, 0.6242], ["Ta", 0.1604, 0.1218, 0.8214], ["O", 0.121, 0.1677, 0.6487], ["O", 0.6368, 0.4519, 0.6634], ["O", 0.7607, 0.832, 0.4613], ["O", 0.3401, 0.4425, 0.6721], ["O", 0.6307, 0.6338, 0.4397], ["O", 0.8592, 0.5911, 0.8229], ["O", 0.8141, 0.6937, 0.9024], ["O", 0.8806, 0.2774, 0.5421], ["O", 0.8173, 0.8098, 0.6915], ["Ta", 0.8248, 0.1238, 0.5717], ["O", 0.2983, 0.0919, 0.6977], ["O", 0.5535, 0.3372, 0.9444], ["Ta", 0.489, 0.5921, 0.8387], ["Si", 0.8399, 0.7699, 0.74], ["O", 0.0753, 0.601, 0.4688], ["Si", 0.5993, 0.3789, 0.8988], ["O", 0.9323, 0.9442, 0.8922], ["O", 0.9772, 0.9935, 0.4733], ["O", 0.3939, 0.8814, 0.7318], ["Ta", 0.3063, 0.3408, 0.5867], ["O", 0.3894, 0.0517, 0.5451], ["Si", 0.2176, 0.4792, 0.6991], ["O", 0.6408, 0.856, 0.5344], ["O", 0.5075, 0.6543, 0.6189], ["Ta", 0.3701, 0.0452, 0.7498], ["O", 0.135, 0.2278, 0.87], ["Ta", 0.082, 0.3182, 0.9176], ["O", 0.2597, 0.7456, 0.4741], ["Ta", 0.1545, 0.6735, 0.515], ["O", 0.4922, 0.4526, 0.8742], ["Ta", 0.6779, 0.9795, 0.7844], ["O", 0.3375, 0.2146, 0.6253], ["Ta", 0.3545, 0.7094, 0.7395], ["O", 0.4245, 0.2215, 0.0031], ["O", 0.967, 0.833, 0.7557], ["O", 0.4584, 0.4313, 0.6003], ["Ta", 0.1753, 0.6958, 0.8603], ["O", 0.9648, 0.0296, 0.5537], ["O", 0.1953, 0.4108, 0.9462], ["O", 0.5117, 0.9906, 0.788], ["O", 0.9694, 0.2669, 0.9582], ["O", 0.8512, 0.1623, 0.8629], ["Si", 0.3493, 0.438, 0.4941], ["O", 0.4643, 0.6427, 0.7], ["Ta", 0.6577, 0.2164, 0.7336], ["Si", 0.5325, 0.8197, 0.9106], ["O", 0.6986, 0.4599, 0.5888], ["O", 0.1808, 0.0051, 0.5253], ["O", 0.6817, 0.084, 0.4421], ["Ta", 0.8618, 0.5501, 0.8785], ["O", 0.7261, 0.0526, 0.7341], ["O", 0.6714, 0.3785, 0.7528], ["Ta", 0.8383, 0.8528, 0.9296], ["O", 0.7177, 0.468, 0.8979], ["O", 0.9721, 0.4163, 0.8931], ["O", 0.4693, 0.4991, 0.4731], ["O", 0.2687, 0.5307, 0.5214], ["Si", 0.8325, 0.3439, 0.5003], ["O", 0.8284, 0.2464, 0.4635], ["Si", 0.1128, 0.8468, 0.7667], ["O", 0.6659, 0.8731, 0.9182], ["O", 0.263, 0.7751, 0.5579], ["O", 0.718, 0.2495, 0.6809], ["O", 0.6404, 0.1385, 0.9805], ["O", 0.9663, 0.1998, 0.7095], ["O", 0.9079, 0.4571, 0.6298], ["O", 0.7274, 0.0779, 0.5268], ["O", 0.6457, 0.6312, 0.9833], ["Si", 0.8943, 0.0247, 0.8522], ["O", 0.5093, 0.9616, 0.4717], ["Si", 0.2559, 0.1142, 0.6506], ["O", 0.3038, 0.5902, 0.8508], ["O", 0.4731, 0.7674, 0.9533], ["O", 0.8254, 0.6237, 0.743], ["Si", 0.2791, 0.118, 0.5194], ["O", 0.9545, 0.7726, 0.9626], ["O", 0.1151, 0.6172, 0.9848], ["O", 0.1198, 0.1428, 0.4383], ["Ta", 0.0403, 0.5587, 0.6183], ["O", 0.1375, 0.3649, 0.7147], ["O", 0.1843, 0.9792, 0.7711], ["Ta", 0.8721, 0.8569, 0.6395], ["O", 0.6934, 0.2318, 0.5962], ["O", 0.1208, 0.1274, 0.9866], ["O", 0.7427, 0.7584, 0.6104], ["Si", 0.2965, 0.9431, 0.9009], ["Si", 0.0385, 0.9589, 0.5176], ["O", 0.6338, 0.259, 0.8714], ["O", 0.6998, 0.1706, 0.7974], ["O", 0.4224, 0.6899, 0.7913], ["Ta", 0.7876, 0.4871, 0.779], ["Ta", 0.3291, 0.9181, 0.5765], ["O", 0.9227, 0.398, 0.7538], ["O", 0.9651, 0.9929, 0.6619], ["O", 0.1335, 0.7776, 0.8117], ["O", 0.6917, 0.3926, 0.5089], ["O", 0.5403, 0.7126, 0.8747], ["O", 0.2286, 0.8089, 0.8993], ["O", 0.4801, 0.8743, 0.5964], ["O", 0.1882, 0.7702, 0.7329], ["O", 0.5752, 0.6206, 0.5413], ["O", 0.2729, 0.3614, 0.4616], ["Ta", 0.5813, 0.4548, 0.5482], ["O", 0.8036, 0.3709, 0.8263], ["O", 0.9832, 0.7294, 0.6278], ["O", 0.3578, 0.8881, 0.4212], ["Ta", 0.6725, 0.962, 0.4861], ["Si", 0.7463, 0.2424, 0.8398], ["O", 0.8986, 0.2092, 0.6285], ["O", 0.0449, 0.8133, 0.5212], ["O", 0.7921, 0.9868, 0.6079]]}, "definitions": "The barrier for holes is the channel's valence edge less the insulator's, and that for electrons is the insulator's conduction edge less the channel's. By our own rule, the glass's valence edge passes over one filled level for every 20 anions, which in oxides usually puts it 0.2 to 0.7 eV under the highest, and with nitrogen can put it further. Its conduction edge passes over up to as many empty levels that are spread over fewer than ten atoms.", "run_times": ["r²SCAN and HSE06 on the channel's crystal in our DFT code (8 atoms): 120 s on 16 vCPUs (Intel Xeon).", "melt, quench and vibrations of the glass with PET-MAD, 6 runs (99 atoms): 1,942 to 2,043 s each on 4 vCPUs (AMD EPYC).", "r²SCAN relaxation of the glass in our DFT code, 6 runs (99 atoms): 217 to 488 s each on 16 vCPUs (AMD EPYC, Intel Xeon).", "levels of the glass in our DFT code, once with HSE06 and twice with dielectric-dependent PBE0, 6 runs (99 atoms): 219 to 528 s each on 16 vCPUs (AMD EPYC, Intel Xeon).", "melt and quench of the insulator on the channel with PET-MAD, 10 runs (226 atoms): 514 to 2,486 s each on 16 vCPUs (AMD EPYC, Intel Xeon).", "r²SCAN relaxation of the stack in our DFT code, 10 runs (226 atoms): 170 to 491 s each on 16 vCPUs (AMD EPYC, Intel Xeon)."]}